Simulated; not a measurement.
{"formula": "Mg3Al2Si3O12", "space_group": "Ia-3d", "property": "the optical frequencies, with the atoms that move in each", "method": {"name": "lattice dynamics at Γ, starting from the crystal as relaxed in LAK", "program": "VASP 6.6.1", "run_in": "LAK", "as_run": ["VASP calculated the vibrations at Γ from displacements in LAK, for the relaxed crystal."], "in_general": "The harmonic frequencies at the zone centre of the primitive cell are calculated in the ground state's own method and magnetic order, for a metal or an insulator. They leave out the longitudinal shift, anharmonicity and the rest of the zone, so they can't show that a crystal is stable. Against 15 or more crystals' measurements, r²SCAN's and HSE06's highest frequency was typically 2 or 3% off, more if soft. Our DFT code gives the force constants, or VASP the forces on displaced atoms, from which our own scripts take them. The scripts impose the crystal's symmetry and the acoustic sum rule, and find the modes."}, "notes": ["VASP calculated the vibrations at Γ from displacements in LAK, for the relaxed crystal."], "structure": {"cell": {"a": 11.469}, "sites": [["Mg", "24c", 0.125, 0, 0.25], ["Al", "16a", 0, 0, 0], ["Si", "24d", 0.375, 0, 0.25], ["O", "96h", 0.0328, 0.5501, 0.3464]], "relaxed_in": "LAK", "starting_structure": "a measured one from the Crystallography Open Database"}, "values": {"lowest_optical_vibration_at_Γ_in_cm⁻¹": 103, "highest_vibration_at_Γ_without_the_longitudinal_shift_in_cm⁻¹": 1071}, "notes_on_the_results": {"notes": ["Optical vibrations at Γ in cm⁻¹, each with the element that has the largest share of its kinetic energy: 103 (×3, 83% Mg), 113 (×3, 92% Mg), 116 (×3, 78% Mg), 138 (73% O), 139 (×3, 58% O), 150 (×3, 90% Mg), 169 (×3, 69% Mg), 178 (×3, 76% O), 185 (×3, 78% Mg), 199 (×3, 59% O), 203 (×3, 64% O), 209 (×3, 61% Mg), 211 (×2, 58% O), 212 (×2, 45% Mg), 217 (×3, 61% O), 225 (×3, 53% O), 237 (62% Mg), 258 (×3, 75% Mg), 261 (×3, 43% O), 271 (×3, 80% O), 282 (×3, 86% O), 293 (×3, 63% O), 293 (×3, 45% O), 297 (×2, 75% Mg), 309 (83% Mg), 309 (70% O), 313 (×2, 97% O), 317 (54% O), 324 (×3, 84% Mg), 328 (×3, 63% O), 335 (×3, 41% Mg), 341 (×2, 58% O), 342 (×3, 60% O), 348 (×3, 58% O), 351 (×3, 73% O), 353 (×2, 67% O), 353 (×3, 82% O), 354 (×3, 69% O), 365 (100% O), 378 (54% O), 379 (×2, 78% O), 380 (×2, 87% O), 386 (×3, 59% O), 387 (×3, 79% O), 387 (×3, 87% O), 400 (84% O), 409 (×3, 63% O), 427 (×3, 45% Al), 436 (×2, 50% O), 449 (82% O), 457 (×3, 60% O), 459 (×3, 61% Al), 470 (65% O), 483 (×3, 86% O), 485 (×3, 91% O), 498 (×3, 89% O), 509 (×3, 72% O), 509 (×2, 50% O), 512 (×3, 75% O), 520 (68% Al), 521 (×3, 72% O), 529 (×2, 98% O), 538 (×3, 45% Al), 543 (×3, 46% O), 561 (×2, 81% O), 569 (100% O), 584 (×3, 86% O), 588 (×3, 47% O), 592 (62% O), 606 (×3, 91% O), 640 (×2, 73% O), 643 (×3, 69% O), 657 (×3, 64% O), 660 (×3, 79% O), 667 (×2, 61% O), 679 (×3, 61% O), 722 (68% O), 855 (×3, 62% O), 872 (×3, 58% O), 874 (×3, 60% O), 875 (×2, 100% O), 879 (×3, 75% O), 895 (×3, 94% O), 904 (×3, 62% O), 905 (×3, 59% O), 918 (×3, 67% O), 919 (98% O), 920 (×2, 91% O), 935 (100% O), 941 (×2, 57% O), 943 (×2, 54% O), 960 (×3, 72% O), 976 (×3, 61% O), 977 (×3, 68% O), 1033 (65% O), 1050 (58% O), 1071 (×3, 62% O). In a polar crystal these are the transverse frequencies.", "Each element's frequency in cm⁻¹, if one of its atoms moved in every primitive cell, all in step, with the other atoms held, as a root mean square over sites and directions: Mg 259, Al 465, Si 670 and O 587. The root mean square of all the frequencies at Γ, with the three acoustic ones as zero, is 553 cm⁻¹."]}, "run_times": {"this_calculation": ["VASP, LAK forces in one displaced cell for Γ phonons, 11 runs (80 atoms, 3×3×3 k-mesh): 13 to 40 min each on 16 vCPUs, summing to 5.0 h."]}}